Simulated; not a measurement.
{"formula": "Zr6C2ON3", "space_group": "C2/m", "property": "Bader charges", "method": {"name": "r²SCAN, with Bader's analysis of the density", "program": "our DFT code", "known_error": "In our tests on over 100 crystals, our DFT code's and VASP's mean charges of an element differed by 0.01 e in the median, and by about 0.3 e at most, in perchlorates, where our DFT code's match a calculation with all the electrons."}, "notes": ["A Bader charge is not an oxidation state: in a salt it's usually smaller, and in an alloy it also counts how the atoms share the space.", "Our own script averages the atoms' charges, and gives any maximum of the density on a bond between two like atoms of a non-metal or metalloid to those atoms.", "Electrons between the atoms, as in an electride, count as an atom's unless the density has a maximum there."], "values": {"mean_charges_e": {"Zr": 1.96, "C": -2.22, "O": -1.5, "N": -1.94}, "mean_basin_volumes_Å3": {"Zr": 11.7, "C": 14.1, "O": 12.2, "N": 12.9}}, "structure": {"cell": {"a": 5.683, "b": 9.845, "c": 5.671, "beta": 109.68}, "sites": [["Zr", "4i", 0.2637, 0, 0.7412], ["Zr", "8j", 0.243, 0.3261, 0.7519], ["C", "4g", 0, 0.3343, 0], ["O", "2a", 0, 0, 0], ["N", "2d", 0, 0.5, 0.5], ["N", "4h", 0, 0.1676, 0.5]], "relaxed_in": "r²SCAN", "starting_structure": "a calculated one from the Alexandria database"}, "ground_state": {"method": "r²SCAN", "program": "our DFT code", "energy_above_hull_meV_per_atom": 11, "magnetic_order": "none"}, "run_times": {"this_property": ["Our DFT code, r²SCAN single point with Bader charges (12 atoms, 576 k-points): 15 s on 16 vCPUs (AMD EPYC)."]}}